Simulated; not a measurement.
{"formula": "V3(P2O7)2", "space_group": "P-1", "property": "electric field gradients and quadrupole couplings", "method": {"name": "r²SCAN+U+rVV10 (U = 1 eV on V)", "program": "dft", "known_error": "In our tests on 74 crystals, none a known magnet or with a U, 83 quadrupole couplings lay typically 10% from the measured ones, but small ones can be far off, and in four salts with nearly degenerate d orbitals Fe's Mössbauer splittings were mostly 1.6 to 3 times too large."}, "notes": ["The gradients are for atoms at rest. Vzz is the tensor's principal value of largest size. A coupling is the size of eQVzz/h, for the isotope's tabulated quadrupole moment Q (Stone, IAEA, INDC(NDS)-0833, 2021). A site's number counts its element's sites in the structure's order.", "The gradients are those of the magnetic state, whose order, uneven filling of the orbitals or slight distortion can give a site a gradient or an asymmetry that the structure's symmetry forbids. Where it makes a site's atoms differ, the largest is given. An NQR line leaves out the hyperfine field of that order, which would split it.", "The remaining notes are on the crystal's structure and ground state.", "In our tests on oxides, the gap in r²SCAN with a U missed measured ones by 0.5 eV on average, and was about as often too wide as too narrow.", "r²SCAN+U+rVV10 can choose the wrong magnetic order, or give one to a crystal that really has none."], "caution": "Some of these results are doubtful; see the notes after them.", "structure": {"cell": {"a": 5.168, "b": 6.482, "c": 14.942, "alpha": 83.96, "beta": 79.67, "gamma": 73.89}, "sites": [["V", "2i", -0.047, 0.1833, 0.335], ["V", "2i", 0.1474, 0.799, 0.0866], ["V", "2i", 0.2836, 0.4319, 0.818], ["P", "2i", 0.1089, 0.6557, 0.3044], ["P", "2i", 0.2684, 0.2962, 0.0395], ["P", "2i", 0.4264, 0.8973, 0.8121], ["P", "2i", 0.3347, 0.3203, 0.4475], ["O", "2i", 0.0783, 0.4841, 0.7161], ["O", "2i", -0.0434, 0.8745, 0.3318], ["O", "2i", 0.0845, 0.4886, 0.092], ["O", "2i", 0.1176, 0.1285, 0.0359], ["O", "2i", 0.2418, 0.1228, 0.8321], ["O", "2i", 0.2678, 0.7567, 0.7818], ["O", "2i", 0.3677, 0.7946, 0.5842], ["O", "2i", 0.1671, 0.1784, 0.4225], ["O", "2i", 0.2622, 0.3991, 0.5391], ["O", "2i", 0.2987, 0.1106, 0.2394], ["O", "2i", 0.311, 0.6706, 0.2123], ["O", "2i", 0.2997, 0.5248, 0.3695], ["O", "2i", 0.4115, 0.3615, 0.9464], ["O", "2i", 0.4697, 0.7978, 0.9134]], "relaxed_in": "r²SCAN+U+rVV10 (U = 1 eV on V)", "starting_structure": "a calculated one from the Materials Project"}, "values": {"sites": {"V1": {"Vzz_1e21_V_per_m2": -5.11, "asymmetry": 0.86, "Vzz_axis": "at 78° to its shortest bond (to O)", "isotope": "51V", "quadrupole_coupling_size_MHz": 6.42, "highest_NQR_line_MHz": 1.27}, "V2": {"Vzz_1e21_V_per_m2": 2.48, "asymmetry": 0.21, "Vzz_axis": "at 71° to its shortest bond (to O)", "isotope": "51V", "quadrupole_coupling_size_MHz": 3.12, "highest_NQR_line_MHz": 0.665}, "V3": {"Vzz_1e21_V_per_m2": -7.98, "asymmetry": 0.77, "Vzz_axis": "towards a neighbouring O", "isotope": "51V", "quadrupole_coupling_size_MHz": 10.0, "highest_NQR_line_MHz": 2.01}, "P1": {"Vzz_1e21_V_per_m2": -4.71, "asymmetry": 0.2}, "P2": {"Vzz_1e21_V_per_m2": 4.46, "asymmetry": 0.27}, "P3": {"Vzz_1e21_V_per_m2": 6.3, "asymmetry": 0.43}, "P4": {"Vzz_1e21_V_per_m2": 8.69, "asymmetry": 0.8}, "O1": {"Vzz_1e21_V_per_m2": 8.97, "asymmetry": 0.5, "isotope": "17O", "quadrupole_coupling_size_MHz": 5.55, "highest_NQR_line_MHz": 1.59}, "O2": {"Vzz_1e21_V_per_m2": 9.89, "asymmetry": 0.16, "isotope": "17O", "quadrupole_coupling_size_MHz": 6.12, "highest_NQR_line_MHz": 1.83}, "O3": {"Vzz_1e21_V_per_m2": 9.79, "asymmetry": 0.41, "isotope": "17O", "quadrupole_coupling_size_MHz": 6.06, "highest_NQR_line_MHz": 1.76}, "O4": {"Vzz_1e21_V_per_m2": 8.55, "asymmetry": 0.76, "isotope": "17O", "quadrupole_coupling_size_MHz": 5.29, "highest_NQR_line_MHz": 1.46}, "O5": {"Vzz_1e21_V_per_m2": 10.1, "asymmetry": 0.59, "isotope": "17O", "quadrupole_coupling_size_MHz": 6.25, "highest_NQR_line_MHz": 1.77}, "O6": {"Vzz_1e21_V_per_m2": 9.25, "asymmetry": 0.62, "isotope": "17O", "quadrupole_coupling_size_MHz": 5.73, "highest_NQR_line_MHz": 1.61}, "O7": {"Vzz_1e21_V_per_m2": 9.67, "asymmetry": 0.31, "isotope": "17O", "quadrupole_coupling_size_MHz": 5.98, "highest_NQR_line_MHz": 1.76}, "O8": {"Vzz_1e21_V_per_m2": 9.38, "asymmetry": 0.2, "isotope": "17O", "quadrupole_coupling_size_MHz": 5.81, "highest_NQR_line_MHz": 1.73}, "O9": {"Vzz_1e21_V_per_m2": 7.71, "asymmetry": 0.14, "isotope": "17O", "quadrupole_coupling_size_MHz": 4.77, "highest_NQR_line_MHz": 1.43}, "O10": {"Vzz_1e21_V_per_m2": 9.49, "asymmetry": 0.11, "isotope": "17O", "quadrupole_coupling_size_MHz": 5.87, "highest_NQR_line_MHz": 1.76}, "O11": {"Vzz_1e21_V_per_m2": 9.21, "asymmetry": 0.81, "isotope": "17O", "quadrupole_coupling_size_MHz": 5.7, "highest_NQR_line_MHz": 1.56}, "O12": {"Vzz_1e21_V_per_m2": 13.6, "asymmetry": 0.32, "isotope": "17O", "quadrupole_coupling_size_MHz": 8.44, "highest_NQR_line_MHz": 2.48}, "O13": {"Vzz_1e21_V_per_m2": 9.11, "asymmetry": 0.48, "isotope": "17O", "quadrupole_coupling_size_MHz": 5.64, "highest_NQR_line_MHz": 1.63}, "O14": {"Vzz_1e21_V_per_m2": 12.7, "asymmetry": 0.4, "isotope": "17O", "quadrupole_coupling_size_MHz": 7.88, "highest_NQR_line_MHz": 2.3}}}, "ground_state": {"method": "r²SCAN+U+rVV10", "program": "dft", "energy_above_hull_meV_per_atom": 94, "magnetic_order": "antiferromagnetic", "kind_of_order_is_decided_in_this_method": false}, "notes_on_the_results": {"notes": ["By Löwdin's projections, V1's d orbitals hold 3.17 electrons, and dxy + dx²−y² − (dxz + dyz)/2 − dz² is −0.54, with z along the axis of Vzz; V2's d orbitals hold 3.48 electrons, and dxy + dx²−y² − (dxz + dyz)/2 − dz² is −0.03, with z along the axis of Vzz; V3's d orbitals hold 3.21 electrons, and dxy + dx²−y² − (dxz + dyz)/2 − dz² is −0.58, with z along the axis of Vzz. These counts move charge from anions to cations, so they compare only between sites with like neighbours, and to about 0.03 electron. A positive imbalance makes Vzz more positive, but uneven p orbitals, which aren't counted, often outweigh it.", "Where the asymmetry is near 1, Vzz's sign and axis say little.", "The remaining notes are on the crystal's structure and ground state.", "The crystal's relaxation moved far from the starting structure.", "Another structure of this formula, one built by analogy with a form of Mn₃P₄O₁₄, in space group P-1 too but with its atoms arranged differently, lies 5 meV per atom below the crystal.", "The magnetic order is undecided, since the lowest states are too close to rank with confidence.", "The electrons with a U may settle in several states, and this is the lowest that a search found in this cell."]}, "run_times": {"this_property": ["r²SCAN+U+rVV10 single point with electric field gradients (42 atoms, 216 k-points, spin-polarised): 14 min on 16 vCPUs (AMD EPYC).", "r²SCAN+U+rVV10 single point (42 atoms, 216 k-points, spin-polarised): 22 min on 16 vCPUs (Intel Xeon).", "Together these used 9.5 vCPU-hours."]}}